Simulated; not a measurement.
{"material": "amorphous Ge₃₆Sb₃₂Te₃₂", "nominal_atomic_percent": {"Ge": 36.0, "Sb": 32.0, "Te": 32.0}, "how_its_cells_were_made": "A learned potential (a NEP) cooled 6 melts of about 100 atoms (starting temperature 1200 K) at 0.7 K/ps, under 0.3 GPa, and another, PET-MAD, annealed them. VASP, in r²SCAN+rVV10 without spin, then relaxed each glass's atoms and volume at 0 K. The melts were cooled under a load, which was chosen to bring six trial glasses near their measured densities. So fast a quench leaves more disorder than a real glass has, and the composition may really crystallise or unmix.", "cell": "Number 6 of 6. One cell's values scatter about the glass's.", "atoms_in_the_cell": {"Ge": 36, "Sb": 32, "Te": 32}, "structure": {"method": "A learned potential's quench, last relaxed in r²SCAN+rVV10 by our DFT code.", "cubic_cell_side_angstrom": 14.563, "positions_angstrom": {"Ge": [[1.81, 5.87, 13.31], [8.58, 2.89, 1.83], [10.93, 7.68, 0.88], [13.84, 2.3, 7.27], [11.68, 3.95, 0.41], [9.66, 13.06, 7.71], [10.25, 11.84, 11.08], [7.41, 8.0, 5.79], [2.73, 8.39, 8.2], [7.46, 11.62, 5.28], [8.6, 0.38, 13.26], [0.62, 0.52, 9.92], [1.79, 4.55, 11.18], [6.35, 1.26, 12.77], [8.47, 12.58, 12.6], [3.86, 11.25, 6.22], [4.49, 5.52, 5.59], [10.44, 6.23, 12.18], [12.76, 8.82, 10.46], [7.54, 10.05, 7.2], [6.24, 14.31, 7.6], [12.8, 6.65, 11.67], [8.45, 2.76, 8.7], [5.81, 8.55, 3.94], [11.73, 11.22, 5.3], [11.52, 9.76, 2.07], [14.26, 7.13, 13.59], [10.99, 6.61, 8.15], [13.32, 4.52, 6.23], [4.08, 5.42, 2.11], [9.38, 10.71, 8.89], [6.06, 14.42, 1.61], [4.6, 2.58, 9.82], [14.09, 5.08, 10.24], [11.63, 13.89, 10.72], [3.5, 7.61, 13.8]], "Sb": [[2.66, 0.16, 2.44], [1.6, 12.14, 3.15], [3.24, 13.85, 6.88], [1.97, 2.52, 7.42], [4.67, 14.27, 11.3], [2.39, 5.45, 7.24], [13.51, 1.07, 4.55], [9.83, 7.73, 4.73], [0.02, 12.86, 0.87], [0.31, 9.74, 14.24], [7.11, 8.51, 1.59], [11.89, 10.33, 12.5], [9.69, 8.58, 13.22], [8.71, 14.55, 1.36], [13.1, 6.15, 1.22], [8.25, 14.09, 5.62], [1.57, 2.47, 4.54], [9.01, 5.97, 9.93], [2.98, 13.55, 13.67], [11.58, 12.17, 0.89], [12.07, 14.14, 8.05], [11.51, 9.27, 8.06], [8.99, 6.46, 2.3], [3.45, 7.36, 3.91], [2.04, 11.0, 12.17], [4.79, 3.45, 3.84], [8.52, 11.74, 0.57], [10.71, 5.03, 5.89], [13.63, 11.83, 7.28], [5.22, 11.18, 3.92], [0.58, 13.46, 5.47], [10.44, 1.6, 11.73]], "Te": [[2.1, 4.25, 0.78], [13.29, 9.51, 3.91], [6.0, 2.42, 7.37], [9.35, 4.4, 13.77], [2.44, 8.86, 1.29], [1.79, 9.64, 6.05], [5.14, 14.54, 4.09], [7.57, 3.47, 4.17], [6.47, 6.05, 7.2], [11.08, 3.16, 2.84], [6.47, 3.54, 11.54], [14.41, 1.01, 1.72], [0.85, 8.74, 10.28], [12.55, 1.88, 13.61], [8.32, 0.1, 9.49], [9.1, 10.22, 3.5], [5.63, 6.29, 0.14], [10.23, 2.36, 6.68], [1.92, 2.04, 11.87], [6.4, 12.02, 11.12], [5.06, 12.24, 0.46], [11.46, 13.32, 3.53], [4.44, 9.47, 12.27], [5.18, 1.99, 0.44], [3.88, 5.31, 9.72], [12.85, 2.9, 9.68], [2.22, 12.86, 9.26], [0.45, 5.16, 4.36], [13.79, 6.46, 7.98], [5.12, 10.19, 8.28], [7.92, 8.48, 10.33], [13.98, 13.46, 11.81]]}}, "density": {"method": "The volume that VASP's r²SCAN+rVV10 gave after the learned potential's quench.", "known_error": "It was about 4% under the measured density in 32 chalcogenide glasses and films.", "g_per_cm3": 5.7}, "thermal_conductivity": {"method": "Calculated by the harmonic theory of Allen and Feldman, in r²SCAN+rVV10 without spin, by our plane-wave PAW DFT code. That relaxed the cell's atoms again at its volume, to 0.003 eV/Å, and found its force constants by perturbation theory, at 300 eV and Γ. They were interpolated to 4×4×4 wavevectors. The long-ranged forces of the Born charges are left out in this cell, where the filled and empty levels at that k-point, which may be a defect's, lie within 0.5 eV, and the levels there are smeared by 0.05 eV. A mode's diffusivity sums its couplings to the others by the heat flux, and we gave that sum's delta function a Gaussian's standard deviation of 0.33 meV, which is four spacings of the lower half of the modes. The modes have Bose–Einstein statistics, and the structure is frozen at every temperature. Anharmonicity, the long free paths of sound waves, any electrons' heat and a film's interfaces are left out.", "known_error": "It usually reads low, and it failed its check on changes. For about 35 chalcogenide glasses and films at room temperature, it gave a median of about 0.75 of the measured value, and 0.6 to 1.15 for eight in ten. Most bulk selenides read about 0.7, as did Ge₂Sb₂Te₅, the best-measured film, while one laboratory's films and two Te-rich glasses mostly read high. It followed the changes among bulk Ge–Ga–Se glasses, but among like tellurides it did worse than assuming none. Other temperatures are unchecked, and many such glasses soften or crystallise below 600 K.", "at_300_k_w_per_m_k": 0.154, "along_x_y_and_z_at_300_k_w_per_m_k": [0.154, 0.153, 0.156], "by_temperature_w_per_m_k": {"100 K": 0.144, "150 K": 0.15, "200 K": 0.153, "250 K": 0.154, "300 K": 0.154, "400 K": 0.155, "500 K": 0.155, "600 K": 0.155}}, "run_times": ["r²SCAN+rVV10 relaxation, perturbation theory and Allen–Feldman sums in our DFT code (100 atoms): 910 s on 16 vCPUs (AMD EPYC)."]}